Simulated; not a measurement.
{"subject": "Segregation of Mo to the coincidence interface of Ru(0001) with O-terminated α-quartz SiO2(0001)", "series": ["Guests at the coincidence interface of Ru(0001) with O-terminated α-quartz SiO2(0001), in which the guest changes", "Mo at the interfaces of Ru (hcp), in which the other material or the faces that meet changes"], "method": "Plane-wave PAW r²SCAN, at a cutoff of 540 eV, with no spin–orbit coupling, zero-point energy or entropy. The periodic cell has 159 sites and one guest for every 0.82 nm² of the interface, 9.8 Å from its images. Its size is fixed, and its second interface, whose atoms are held, is 14.3 Å away across the Ru. The learned potential PET-MAD proposed forms at the interface from 41 starts. r²SCAN relaxed 7 of those forms, mostly the likeliest to be lowest. The perfect crystal, in a cell of 96 sites, was searched likewise. The starts had the guest both on sites and in holes, and an atom that it replaces goes to the perfect crystal. A guest beside a vacancy wasn't tried, and a large one may lie lower there. Nor was it tried on the sites of the SiO2 or inside that, where it may lie lower. Relaxations ran to 0.015 eV/Å, looser than the program's default, on 6 k-points with a Gaussian smearing of 0.25 eV. Each energy is a single point on 31 k-points, at a smearing of 0.15 eV, with a search for lower electronic states, extrapolated to no smearing. In those the program solves a few k-points and interpolates to the rest, which isn't its default, and the search's trials take a coarser mesh. The other cells' meshes are about as dense. The other methods are such single points on r²SCAN's lowest structures, scaled to their own volume of Ru: PBEsol (510 eV, lengths × 0.9954) and RPBE (510 eV, lengths × 1.0116). Neighbours are an element's atoms up to 1.25 times as far as its nearest. A segregation energy is a form's energy less that of the guest's lowest form in the perfect crystal, so a negative one means that the interface binds it. Whether the guest would dissolve or precipitate isn't tested.", "known_errors": "In our tests on 6 cases at interfaces, twice the area moved the lowest segregation energy by 0.04 eV on average (8% of the mean size, and at most 0.11 eV), and the change in the work of separation by 0.07 eV on average (8% of the mean size, and at most 0.18 eV). Harder searches on other potentials found a form over 0.05 eV lower, in the bulk or at the interface, in none of 20 random cases, and on the faces in 4 of 20. None of those tests had a compound wire or SiO2. ", "lab_check": "Too few measurements could be compared to pass or fail our segregation energies at interfaces. Against the only one, a loosely measured enthalpy at Al's interface with Al₂O₃, r²SCAN bound the guest too weakly, by 57% of the measured size.", "clean_interface": {"method": "r²SCAN", "surface_cells_of_wire_and_partner": [13, 4], "angle_between_their_shortest_lattice_vectors_deg": 13.9, "wire_strain_percent": 0, "partner_principal_strains_percent": [-0.9, -0.9], "wire_thickness_A": 14.3, "partner_thickness_A": 11.2, "wire_atoms_in_a_full_layer": 13, "wire_atoms_added_at_the_interface": 0, "wires_outer_layers": [{"atoms": 13, "spacing_from_the_partners_first_layer_A": 1.63}], "pairs_across_the_interface": {"Ru-O": {"shortest_A": 1.97, "within_2.54_A": {"pairs_per_nm2": 19.4, "mean_A": 2.16}}, "Ru-Si": {"shortest_A": 2.73, "within_3.08_A": {"pairs_per_nm2": 4.9, "mean_A": 2.97}}}, "work_of_parting_one_layer_within_the_wire_J_m2": 5.56, "bonds_that_the_partners_bare_face_formed_A": {"O-O": [1.61, 1.61, 1.61, 1.61]}, "found_by": "learned potentials' searches over translations and the number of the wire's atoms, with the lowest forms relaxed in r²SCAN. The orientation and termination were chosen, and the interface was kept sharp."}, "in_the_perfect_crystal": [{"form": "in place of Ru", "r²SCAN": {"site_without_the_guest": {"neighbours": "12 Ru at a mean 2.67 Å", "Voronoi_volume_A3": 13.5}, "guest_to_neighbours_A": {"Ru": [2.65, 2.65, 2.65, 2.65, 2.65, 2.65, 2.72, 2.72, 2.72, 2.72, 2.72, 2.72]}, "guest_Voronoi_volume_A3": 13.7, "largest_move_of_the_host_A": 0.02, "guest_Bader_charge_e": 0.85}}], "at_the_interface": [{"form": "in place of Ru, 0.8 Å from the plane", "such_places_per_nm2": 1.21, "r²SCAN": {"site_without_the_guest": {"neighbours": "2 O at a mean 2.36 Å and 9 Ru at a mean 2.67 Å", "Voronoi_volume_A3": 13.7}, "guest_off_that_site_A": 0.34, "guest_to_neighbours_A": {"O": [2.06, 2.09], "Ru": [2.55, 2.65, 2.65, 2.73, 2.78, 2.87, 2.89, 2.89, 2.92]}, "guest_Voronoi_volume_A3": 13.7, "largest_move_of_the_host_A": 0.12, "guest_Bader_charge_e": 1.21, "segregation_energy_eV": -1.19}}, {"form": "in place of Ru, 0.7 Å from the plane", "such_places_per_nm2": 1.21, "r²SCAN": {"site_without_the_guest": {"neighbours": "2 O at a mean 2.13 Å and 9 Ru at a mean 2.72 Å", "Voronoi_volume_A3": 12.9}, "guest_to_neighbours_A": {"O": [2.03, 2.1], "Ru": [2.57, 2.67, 2.68, 2.69, 2.78, 2.8, 2.8, 2.87, 2.87]}, "guest_Voronoi_volume_A3": 12.9, "largest_move_of_the_host_A": 0.16, "guest_Bader_charge_e": 1.24, "segregation_energy_eV": -1.07}}, {"form": "in place of Ru, 0.3 Å from the plane (the roomiest site)", "such_places_per_nm2": 1.21, "r²SCAN": {"site_without_the_guest": {"neighbours": "9 Ru at a mean 2.65 Å and 3 O at a mean 2.99 Å", "Voronoi_volume_A3": 15.0}, "guest_off_that_site_A": 0.61, "guest_to_neighbours_A": {"O": [2.12, 2.18, 2.24], "Ru": [2.6, 2.65, 2.68, 2.69, 2.94, 2.96, 2.98, 2.99, 3.09]}, "guest_Voronoi_volume_A3": 13.1, "largest_move_of_the_host_A": 0.93, "guest_Bader_charge_e": 1.33, "segregation_energy_eV": -1.01}}, {"form": "in place of Ru, 0.7 Å from the plane", "such_places_per_nm2": 1.21, "r²SCAN": {"site_without_the_guest": {"neighbours": "2 O at a mean 2.22 Å and 9 Ru at a mean 2.73 Å", "Voronoi_volume_A3": 13.4}, "guest_to_neighbours_A": {"O": [2.1, 2.16], "Ru": [2.56, 2.68, 2.68, 2.72, 2.75, 2.79, 2.83, 2.87, 2.92]}, "guest_Voronoi_volume_A3": 13.2, "largest_move_of_the_host_A": 0.12, "guest_Bader_charge_e": 1.18, "segregation_energy_eV": -0.98}}, {"form": "in place of Ru, 0.8 Å from the plane", "such_places_per_nm2": 1.21, "r²SCAN": {"site_without_the_guest": {"neighbours": "2 O at a mean 2.10 Å, 9 Ru at a mean 2.71 Å and 1 Si at a mean 2.73 Å", "Voronoi_volume_A3": 12.5}, "guest_to_neighbours_A": {"O": [2.04, 2.12], "Ru": [2.58, 2.58, 2.6, 2.66, 2.71, 2.74, 2.82, 2.91, 2.94], "Si": [2.75]}, "guest_Voronoi_volume_A3": 12.5, "largest_move_of_the_host_A": 0.08, "guest_Bader_charge_e": 1.2, "segregation_energy_eV": -0.98}}, {"form": "in place of Ru, 0.8 Å from the plane", "such_places_per_nm2": 1.21, "r²SCAN": {"site_without_the_guest": {"neighbours": "1 O at a mean 2.13 Å and 9 Ru at a mean 2.66 Å", "Voronoi_volume_A3": 13.9}, "guest_off_that_site_A": 0.35, "guest_to_neighbours_A": {"O": [2.03, 2.21], "Ru": [2.6, 2.65, 2.69, 2.71, 2.72, 2.8, 2.84, 2.89, 2.92]}, "guest_Voronoi_volume_A3": 13.3, "largest_move_of_the_host_A": 0.64, "guest_Bader_charge_e": 1.21, "segregation_energy_eV": -0.9}}, {"form": "in place of Ru, 0.8 Å from the plane (the tightest site)", "such_places_per_nm2": 1.21, "r²SCAN": {"site_without_the_guest": {"neighbours": "1 O at a mean 1.97 Å and 9 Ru at a mean 2.64 Å", "Voronoi_volume_A3": 12.4}, "guest_off_that_site_A": 0.44, "guest_to_neighbours_A": {"O": [1.88]}, "guest_Voronoi_volume_A3": 13.1, "largest_move_of_the_host_A": 0.52, "guest_Bader_charge_e": 1.25, "segregation_energy_eV": -0.79}}], "lowest_form": {"segregation_energy_eV": {"r²SCAN": -1.19, "PBEsol": -1.14, "RPBE": -1.01}, "agreement": "The methods agree on the sign. In r²SCAN, PBEsol and RPBE the interface binds the guest. They span 0.18 eV, or 15% of the largest."}, "cohesion": {"method": "The cell is parted between its two materials by 13 Å of vacuum, with a dipole correction, and relaxed. The change in the work of separation is the guest's energy on the faces less that in its lowest form at the interface (Rice and Wang's measure), so a positive one strengthens it and a negative one embrittles it. This is ideal brittle parting, with no plasticity, and it matters only as far as the guest gathers there. r²SCAN relaxed 2 of the potential's forms on the faces. The two materials stay joined at the cell's second interface.", "lab_check": "This sort missed its lab check, of the sign of a guest's effect on adhesion. With the guest in the lowest form that counted on either face, r²SCAN (in some cases r²SCAN+rVV10) had the right sign in 12 of 13 cases where it lowers a measured adhesion, and in 6 of 11 where it raises one (3 of 11 before we found values on oxides' faces unsound, and stopped counting them). With the guest kept on the wire's face those were 9 of 13 and 9 of 11. Most of the measurements are loose, and a bare face can be far more reactive than a real one.", "doubts": ["The bare oxygen-rich face is far more reactive than a real one, and the lowest way of pairing its oxygens wasn't searched for.", "Some of these results are doubtful; see the notes after them."], "with_the_guest_on_the_face_of_the_wire": {"form": "in place of Ru, 2.0 Å beneath the outermost plane of the face of Ru", "r²SCAN": {"site_without_the_guest": {"neighbours": "12 Ru at a mean 2.66 Å", "Voronoi_volume_A3": 13.2}, "guest_to_neighbours_A": {"Ru": [2.56, 2.56, 2.56, 2.69, 2.69, 2.69, 2.71, 2.71, 2.71, 2.72, 2.72, 2.72]}, "guest_Voronoi_volume_A3": 13.4, "largest_move_of_the_host_A": 0.02, "guest_Bader_charge_e": 0.92, "change_in_work_function_eV": -0.05, "segregation_energy_eV": -0.35}, "change_in_work_of_separation_eV_per_guest": {"r²SCAN": 0.84, "PBEsol": 0.83, "RPBE": 0.7}, "at_this_coverage": {"r²SCAN": {"J_m2": 0.16, "percent_of_the_clean_work": 3.8}}, "agreement": "The methods agree on the sign. In r²SCAN, PBEsol and RPBE it raises the work of this parting, which may not be the easiest. They span 0.14 eV, or 17% of the largest."}, "with_the_guest_on_the_face_of_the_other_material": "No value is given. That parting may be the easier one.", "notes_on_the_results": {"doubts": ["So its faces are metastable, and the value of a guest that disturbs them is unsure by up to about 3.3 eV."]}}, "structure": {"about": "The lowest form at the interface, relaxed in r²SCAN, in Å, from the guest outwards. The interface is normal to z.", "cell": [[9.465, 2.342, 0.0], [-6.761, 7.026, 0.0], [0.334, -0.033, 25.426]], "atoms": "Mo 0.00 0.00 0.00; O -1.51 0.00 1.40; O 0.84 -1.16 1.52; Ru 1.38 -2.11 -0.34; Ru -1.39 -2.22 -0.39; Ru -2.61 0.13 -0.44; Ru 0.03 -1.37 -2.36; Ru 2.75 0.20 -0.34; Ru -1.36 2.49 -0.40; Ru 1.35 2.53 -0.39; Ru 1.35 0.91 -2.39; Ru -1.31 0.94 -2.44; Si -2.06 1.20 2.40; Si 1.38 -2.44 2.38; O -2.63 2.35 1.41; O -0.86 1.85 3.25; Ru 2.72 -1.42 -2.37; O 3.36 1.40 1.33; Ru -2.68 -1.41 -2.43; O 1.41 -3.62 1.18; Ru 0.03 3.25 -2.43; O 1.72 1.55 3.36; O 1.82 3.50 1.46; Si 2.65 2.42 2.37; Si 0.37 1.49 4.23; Ru 0.03 0.15 -4.51; O 2.84 -2.02 2.89; Ru -3.93 2.44 -0.23; O -3.11 0.53 3.40; Ru 1.37 -3.76 -2.34; Ru -1.29 -3.77 -2.39; O 0.53 -2.94 3.64; Ru 4.18 -2.17 -0.35; O -1.87 -3.33 2.82; Ru -4.04 0.95 -2.38; Ru 4.07 0.92 -2.43; O 0.17 0.01 4.83; Ru -2.71 3.27 -2.40; Ru -1.33 -2.19 -4.54; Ru 1.38 -2.19 -4.53; Ru -2.69 0.16 -4.55; Ru 2.72 0.14 -4.54; Si -0.99 -3.21 4.16; Ru -1.33 2.50 -4.54; Ru 1.38 2.49 -4.54; Ru -5.40 0.05 -0.39; Ru 5.46 0.16 -0.38; O -1.44 -2.00 5.14; O 5.63 0.17 1.59; Si 3.79 -1.98 4.20; Si -0.72 -0.78 5.93; O 0.41 2.52 5.45; Ru 5.43 -1.40 -2.42; Si -4.48 0.43 4.24; O 3.35 -0.87 5.30; O 5.77 -2.42 1.34; Ru 4.08 -2.18 -4.53; Ru -4.04 2.50 -4.53; Si 6.05 -1.18 2.37; O -5.70 0.83 3.26; O 5.27 -1.56 3.73; O -4.65 -1.07 4.81; Ru 0.03 -1.40 -6.67; O -1.85 0.16 6.61; Ru -1.33 0.94 -6.67; O -1.07 -4.57 5.01; Ru 1.37 0.94 -6.67; O 3.73 -3.44 4.86; Ru -5.38 0.16 -4.54; Ru 5.43 0.16 -4.54; Ru 6.75 -2.24 -0.43; Ru -6.73 0.95 -2.39; O -4.45 1.45 5.48; Ru -6.81 2.38 -0.19; O 0.22 -1.30 7.12; Si 4.13 0.38 5.97; Ru -2.68 -1.40 -6.66; Si 0.92 3.88 6.14; Ru 2.72 -1.40 -6.66; Ru 0.02 3.28 -6.65; O 3.01 1.25 6.74; O 1.75 -3.33 6.64; Si -3.81 2.81 6.05; Ru -1.32 -3.75 -6.67; Ru 1.38 -3.75 -6.68; Ru -4.04 0.94 -6.68; Ru 4.08 0.94 -6.68; Ru -2.68 3.28 -6.68; O -2.72 2.53 7.21; Si -1.93 1.26 7.80; Si 1.22 -2.35 7.80; O 2.04 3.60 7.28; Ru 6.80 -2.18 -4.53; Ru -6.73 2.50 -4.53; O -0.46 1.63 8.33; Si 2.81 2.33 7.92; Ru 5.43 -1.41 -6.67; O 5.25 -0.11 7.02; Ru 0.02 0.16 -8.80; O 2.44 -1.54 8.46; Ru -1.32 -2.18 -8.81; Ru 1.37 -2.18 -8.82; Ru -2.68 0.16 -8.82; Ru 2.71 0.17 -8.81; Ru -1.33 2.49 -8.81; Ru 1.38 2.50 -8.82; O -2.12 -3.20 8.50; O 1.97 1.73 9.13; O 0.45 -3.21 8.93; Ru -6.74 0.94 -6.68; O -2.73 0.76 9.11; O 6.35 -2.47 6.77; Si 0.47 1.45 9.65; Si 5.96 -1.32 7.84; Ru 4.08 -2.17 -8.80; O -5.20 0.35 8.52; Ru -4.04 2.50 -8.81; Si -0.99 -3.26 9.65; Ru 5.43 0.16 -8.80; Ru -5.40 0.16 -8.83; Si 3.51 -1.52 9.67; O 4.96 -1.84 9.00; O 0.37 0.05 10.43; Si -4.17 0.50 9.75; O -1.27 -1.97 10.59; Ru 0.03 -1.40 -10.94; O 3.47 -0.13 10.48; O 0.14 2.62 10.75; Ru -1.33 0.94 -10.97; Ru 1.38 0.94 -10.97; Ru 6.78 -2.18 -8.81; Ru -2.68 -1.41 -10.92; Ru 2.72 -1.38 -10.93; Ru -6.73 2.50 -8.81; Ru 0.00 3.29 -10.93; O -3.90 -0.73 10.81; O 3.17 -2.69 10.78; O -1.03 -4.56 10.65; Ru -1.32 -3.75 -10.96; Ru 1.38 -3.75 -10.97; Ru 4.06 0.94 -10.94; Ru -2.68 3.28 -10.92; Ru -4.05 0.96 -10.96; O -4.75 1.65 10.77; Ru 5.44 -1.41 -10.95; Ru 0.37 0.10 12.41; Ru -2.39 0.10 12.46; Ru -1.01 -2.17 12.48; Ru -0.98 2.46 12.43; Ru 1.77 -2.21 12.44; Ru 1.61 2.48 12.43; Ru 3.10 0.10 12.41; Ru -6.74 0.96 -10.98; Ru -3.68 2.47 12.40; Ru -5.03 0.10 12.43; Ru 4.37 -2.26 12.49; Ru 5.76 0.16 12.47; Ru -6.48 2.48 12.34; Ru 7.16 -2.19 12.43"}, "run_times": ["relaxations with the learned potential PET-MAD, which propose the guest's sites, 3 runs (96 to 159 atoms): 136 to 614 s each on 16 vCPUs (AMD EPYC).", "r²SCAN relaxation, 5 runs (96 to 159 atoms): 108 to 465 s each on 8 vCPUs (AMD EPYC).", "r²SCAN single point, with a search for lower electronic states, in the DFT code, 2 runs (96 atoms): 428 to 745 s each on 16 vCPUs (AMD EPYC).", "PBEsol stresses of the perfect crystal, for its lattice, in the DFT code (2 atoms): 13 s on 16 vCPUs (AMD EPYC).", "PBEsol single point, with a search for lower electronic states, in the DFT code, 2 runs (96 atoms): 361 to 790 s each on 8 vCPUs (AMD EPYC).", "RPBE stresses of the perfect crystal, for its lattice, in the DFT code (2 atoms): 13 s on 16 vCPUs (AMD EPYC).", "RPBE single point, with a search for lower electronic states, in the DFT code, 2 runs (96 atoms): 391 to 412 s each on 8 vCPUs (AMD EPYC).", "r²SCAN relaxation, 11 runs (159 atoms): 289 to 997 s each on 16 vCPUs (AMD EPYC, Intel Xeon).", "r²SCAN single point, with a search for lower electronic states, in the DFT code, 9 runs (159 atoms): 53 to 86 s each on one H200.", "r²SCAN single point, with a search for lower electronic states, in the DFT code, 2 runs (159 atoms): 56 to 89 s each on one H100.", "PBEsol single point, with a search for lower electronic states, in the DFT code, 4 runs (159 atoms): 24 to 35 s each on one H200.", "RPBE single point, with a search for lower electronic states, in the DFT code, 3 runs (159 atoms): 26 to 42 s each on one H200.", "RPBE single point, with a search for lower electronic states, in the DFT code, 2 runs (159 atoms): 30 to 45 s each on one H100.", "r²SCAN relaxation, 3 runs (159 atoms): 18 to 20 s each on one H200.", "r²SCAN relaxation (159 atoms): 21 s on one H100.", "PBEsol single point, with a search for lower electronic states, in the DFT code (159 atoms): 39 s on one H100."]}